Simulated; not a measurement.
{"formula": "Ba3Fe2PtO9", "space_group": "P-3m1", "property": "altermagnetism and spin splitting", "method": {"name": "r²SCAN+U (U = 2.5 eV on Fe)", "program": "dft", "known_error": "Its classing of a given order agreed with a second analysis for all 137 antiferromagnets in our tests, so it is as sure as the calculated order and structure."}, "notes": ["In the calculated order, spins are opposed in all of the Fe–Fe pairs at 3.87 Å and in none of the Fe–Pt pairs at 4.13 Å. The real crystal's pattern can be another.", "The values leave out spin–orbit coupling.", "The remaining notes are on the crystal's structure and ground state.", "A non-collinear magnetic order, of which none was calculated, may be lower.", "The magnetic orders were compared without spin–orbit coupling, which is strong on Pt, and can change which is lowest.", "r²SCAN+U can choose the wrong magnetic order, or give one to a crystal that really has none."], "caution": "The crystal's structure or ground state is in some doubt; see the notes after the results.", "structure": {"cell": {"a": 5.698, "c": 7.019}, "sites": [["Ba", "1a", 0, 0, 0], ["Ba", "2d", "1/3", "2/3", 0.3336], ["Fe", "2d", "1/3", "2/3", 0.8547], ["Pt", "1b", 0, 0, 0.5], ["O", "3e", 0.5, 0, 0], ["O", "6i", 0.1632, 0.8368, 0.6623]], "relaxed_in": "r²SCAN+U (U = 2.5 eV on Fe)", "starting_structure": "a calculated one from the Alexandria database"}, "values": {"is_altermagnet": false, "largest_spin_moment_within_a_sphere_μB": 3.82}, "ground_state": {"method": "r²SCAN+U", "program": "dft", "energy_above_hull_meV_per_atom": 21, "magnetic_order": "antiferromagnetic"}, "notes_on_the_results": {"notes": ["It isn't an altermagnet, since a translation takes one spin's atoms to the other's, which makes the two spins' bands the same at every k-point. None of the orders that were searched is one.", "The remaining notes are on the crystal's structure and ground state.", "Another structure of this formula, one built by analogy with a form of Ba₃Fe₂TiO₉, in space group P6_3mc, lies 20 meV per atom below the crystal.", "Against the structure on which the magnetic orders were first compared, the lowest one's relaxation shifts atoms by up to 0.09 Å.", "The ground state's Fermi level lies about 0.3 eV below a gap of about 1.9 eV, with 4 holes between them for every 30 atoms.", "The crystal comes out as a metal with its U, which suits insulators: a U favours moments, and an order of charges or orbitals that would open a gap can be missed."]}}